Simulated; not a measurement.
{"material": "amorphous GeO₂", "defect": "interstitial Cu", "method": "These results are calculated by density functional theory, in the hybrid HSE06 unless a key names another functional. The film is modelled by 6 periodic cells, with no surface, which were chosen from 11 for a low energy and a wide gap. First the learned potential PET-MAD-S 1.6 quenched them from the melt at about 60 K/ps, with springs to keep hot anions from pairing. r²SCAN then aged each by keeping whichever of over 100 local disturbances lowered it, and r²SCAN+rVV10 relaxed it to zero stress. Plain r²SCAN then relaxed its atoms once more. Each site is a random hollow of a cell. The film only relaxes about the defect, and isn't melted or annealed with it, so an impurity that was there during growth may be bonded otherwise. The search can move the defect by a bond or more, and to another place at each charge. Our plane-wave PAW DFT code relaxed each charge at fixed volume and spin, first in r²SCAN (500 eV) from distorted starts and from the neighbouring charges' structures, and then in HSE06 (450 eV) from the best of those, at the k-point (¼, ¼, ¼), with Γ too for the band edges. Spin–orbit coupling and zero-point motion are left out. Charged cells have Kumagai and Oba's correction, and vertical levels that of Gake et al., both in our own code, with the film's dielectric constants from perturbation theory in r²SCAN, at Γ in one to three of its cells.", "known_error": "In our tests, mostly on vacancies, H and main-group guests in oxides and nitrides, a site's thermodynamic level in HSE06 moved by 0.05 eV in VASP at the same structures (root mean square), by 0.2 in a cell four times as large, and by 0.2 with 60% more starts, which moved a mean of six sites by 0.1. Most hardly moved, and a few by 1 eV or more. Those starts moved HSE06's vertical levels by 0.4 eV, and formation energies in both HSE06 and r²SCAN by 0.2, apart from two sites in Si₃N₄. Where we compared them, HSE06's gaps of such cells lay from about 1.5 eV under measured ones (SiO₂ and AlN) to about 1 over (Nb₂O₅), so whether a level near an edge is in a real film's gap isn't settled.", "check_against_measurements": "In HSE06, eleven vertical levels in amorphous oxides were 0.9 eV from measured absorption, photoemission and detrapping energies (root mean square), which misses our bar of 0.6, though an absorption also has the attraction that these leave out. The error in a change was 1.2 eV, against 2.1 for predicting none. HSE06's thermodynamic levels in two silicate glasses failed against redox potentials in melts: under 80% of pairs were in order, and changes were worse than predicting none. A melt compensates each charge and these cells don't, and the errors follow the defect's charge, by about 1 eV for each unit.", "definitions": "A level is the Fermi level at which two relaxed charges are equal in energy, whatever barrier lies between them. A vertical level keeps the atoms of its first charge, and has no attraction between electron and hole. Each method's edges are its own highest filled and lowest empty levels of the same cell with nothing added. They can be tail states, and they and the film's own traps can lie on the miscoordinated atoms that a fast quench leaves. U is the level at which a charge gains an electron less that at which it loses one. It is given only at sites where every carrier is on or beside the defect, and the spin on the Cu changes in both steps with no bond between anions made or broken, so its mean needn't be the difference of the mean levels. A carrier counts as spread if under about half of it lies in a sphere of 15 atoms' volume. So small a cell can't hold a shallow, hydrogen-like state. A state with no unpaired electron is spin-restricted. Each method has its own state of each charge, which is the lowest that it found, except that one with a spread carrier has to be 0.7 eV lower to count, and one with a carrier trapped elsewhere 0.5 eV. Charges that weren't tried can be lower, as the film itself can trap further carriers. A bond is any contact within 0.45 Å of the covalent radii's sum that no third atom bridges at over 80°. Formation energies have the Fermi level at the method's own valence edge, and exchange atoms with fcc Cu. They leave out what the glass itself gained, where undoing the defect shows a gain. If the Cu held all the change, its formal valence would be the charge. An atom's spin or share is that in its Voronoi cell.", "charges_tried": ["+2", "+1", "0", "−1"], "charges_left_out_as_too_large_for_the_cell": ["+3"], "site": "6 of 6", "place_angstrom": [7.18, 11.55, 0.56], "the_host_cells_atoms_by_number_of_bonds_in_r2scan": {"Ge": {"4": 36}, "O": {"2": 72}}, "structure_before_relaxing_made_from_the_r2scan_host": {"lattice_angstrom": [[12.216, -0.336, -0.375], [-0.352, 12.298, 0.174], [-0.378, 0.186, 11.481]], "positions_angstrom": {"Ge1": [4.86, 0.44, 0.19], "Ge2": [6.83, 8.52, 10.1], "Ge3": [-0.54, 3.35, 10.43], "Ge4": [0.73, 9.36, 10.86], "Ge5": [4.32, 2.21, 8.97], "Ge6": [9.07, 8.0, 1.31], "Ge7": [1.39, 0.42, 5.83], "Ge8": [5.92, 10.61, 8.27], "Ge9": [1.84, 3.31, 5.37], "Ge10": [2.24, 6.26, 4.77], "Ge11": [1.4, 2.48, 8.1], "Ge12": [11.34, 9.26, 7.46], "Ge13": [0.03, 0.58, 3.05], "Ge14": [2.13, 7.08, 8.0], "Ge15": [7.05, 9.04, 5.98], "Ge16": [1.27, 8.75, 3.51], "Ge17": [6.58, 1.39, 7.22], "Ge18": [6.08, 2.75, 1.65], "Ge19": [10.29, 5.98, 3.48], "Ge20": [3.29, 4.46, 1.14], "Ge21": [4.14, 5.23, 9.86], "Ge22": [1.81, 9.72, 6.42], "Ge23": [4.03, 10.02, 10.54], "Ge24": [-0.35, 6.58, 10.3], "Ge25": [3.63, 7.49, 2.4], "Ge26": [1.88, 1.79, 1.03], "Ge27": [6.91, 4.95, 11.27], "Ge28": [7.38, 5.02, 2.96], "Ge29": [11.21, 3.07, 3.67], "Ge30": [9.01, 1.97, 5.55], "Ge31": [6.43, 7.96, 3.19], "Ge32": [9.42, 6.96, 6.29], "Ge33": [11.46, 10.01, 1.29], "Ge34": [9.22, 1.82, 8.48], "Ge35": [9.28, 11.52, 6.87], "Ge36": [8.71, 6.24, 9.04], "O37": [11.63, 1.87, 2.5], "O38": [2.03, 3.4, 1.7], "O39": [2.29, 3.55, 7.04], "O40": [2.88, 4.55, 10.86], "O41": [0.54, 10.41, 0.48], "O42": [0.18, 3.42, 8.85], "O43": [-0.02, 9.72, 9.33], "O44": [9.75, 2.62, 7.01], "O45": [10.88, 11.55, 1.84], "O46": [1.59, 0.6, 2.27], "O47": [3.52, 6.52, 8.88], "O48": [2.37, 8.69, 2.14], "O49": [0.56, 1.89, -0.12], "O50": [5.15, 1.23, 10.16], "O51": [9.58, 0.33, 5.34], "O52": [1.99, 6.26, 6.47], "O53": [7.41, 7.42, 8.84], "O54": [8.11, 7.6, -0.08], "O55": [2.33, 1.67, 4.97], "O56": [-0.35, 4.98, 11.04], "O57": [7.47, 2.04, 8.59], "O58": [10.27, 6.95, 2.03], "O59": [6.99, 3.31, 3.04], "O60": [6.51, 3.29, 11.62], "O61": [4.78, 3.91, 1.82], "O62": [9.41, 0.08, 8.22], "O63": [2.63, 1.84, 9.15], "O64": [5.15, 8.23, 2.01], "O65": [6.4, 11.95, 7.29], "O66": [4.89, 1.72, 7.39], "O67": [8.73, 5.37, 3.98], "O68": [9.08, 5.65, 7.42], "O69": [2.01, 11.43, 6.69], "O70": [8.31, 10.18, 6.35], "O71": [6.22, 6.23, 3.46], "O72": [10.04, 9.28, 0.63], "O73": [10.02, 8.15, 7.45], "O74": [4.78, 3.89, 8.95], "O75": [5.81, 9.23, 7.19], "O76": [5.75, 1.04, 1.59], "O77": [2.24, 9.49, 4.76], "O78": [9.56, 2.81, 4.15], "O79": [-0.15, 12.2, 4.83], "O80": [3.34, 1.26, 0.28], "O81": [10.88, 10.87, 7.05], "O82": [10.2, 6.75, 9.81], "O83": [3.65, 7.04, 4.11], "O84": [11.3, 4.65, 2.97], "O85": [0.3, 7.75, 11.42], "O86": [0.6, 6.76, 8.8], "O87": [2.43, 4.57, 4.33], "O88": [7.99, 8.47, 2.6], "O89": [8.1, 4.91, 10.01], "O90": [4.17, 11.19, 11.86], "O91": [10.01, 2.49, 9.87], "O92": [5.13, 8.65, 10.6], "O93": [2.62, 8.74, 7.64], "O94": [0.89, 7.09, 3.99], "O95": [7.26, 2.0, 5.72], "O96": [0.08, 3.34, 5.4], "O97": [2.45, 9.33, 10.61], "O98": [4.36, 10.87, 9.03], "O99": [10.63, 6.73, 5.05], "O100": [-0.19, 9.58, 3.14], "O101": [7.88, 5.41, 1.32], "O102": [7.87, 7.52, 5.71], "O103": [6.14, 9.1, 4.48], "O104": [7.12, 10.16, 9.5], "O105": [0.17, 9.12, 6.52], "O106": [5.48, 5.87, 10.8], "O107": [0.64, 1.18, 7.22], "O108": [3.06, 6.14, 1.46], "Cu109": [7.18, 11.55, 0.56]}}, "gap_in_hse06_ev": 5.16, "gap_in_r2scan_ev": 3.88, "levels": [{"charges": "+2/+1", "above_valence_edge_in_hse06_ev": 1.57, "below_conduction_edge_in_hse06_ev": 3.59, "above_valence_edge_in_r2scan_ev": 0.73}, {"charges": "+1/0", "above_valence_edge_in_hse06_ev": 4.1, "below_conduction_edge_in_hse06_ev": 1.05, "above_valence_edge_in_r2scan_ev": 2.92}, {"charges": "0/−1", "above_valence_edge_in_hse06_ev": 4.28, "below_conduction_edge_in_hse06_ev": 0.88, "above_valence_edge_in_r2scan_ev": 3.52}], "vertical_levels": [{"from_charge": "+2", "to_charge": "+1", "above_valence_edge_in_hse06_ev": 2.89, "below_conduction_edge_in_hse06_ev": 2.27}, {"from_charge": "+1", "to_charge": "+2", "above_valence_edge_in_hse06_ev": -0.04, "below_conduction_edge_in_hse06_ev": 5.2, "notes_on_hse06": ["Here it lies within the valence band."]}, {"from_charge": "0", "to_charge": "+1", "above_valence_edge_in_hse06_ev": 1.86, "below_conduction_edge_in_hse06_ev": 3.3}, {"from_charge": "0", "to_charge": "−1", "above_valence_edge_in_hse06_ev": 5.6, "below_conduction_edge_in_hse06_ev": -0.44, "notes_on_hse06": ["Here it lies within the conduction band."]}, {"from_charge": "−1", "to_charge": "0", "above_valence_edge_in_hse06_ev": 2.18, "below_conduction_edge_in_hse06_ev": 2.98}], "u_by_charge_in_hse06_ev": {"+1": 2.53, "0": 0.18}, "states_in_hse06": [{"charge": "+2", "unpaired_electrons": 1, "carriers": "on or beside the defect", "lowest_of_the_charges_tried_at_fermi_levels": "below 1.57 eV", "formation_energy_in_r2scan_ev": -2.06, "correction_included_in_hse06_ev": 1.43, "bonds_of_the_added_Cu": "O at 1.86, O at 1.90, O at 2.08, O at 2.14 Å", "atoms_with_most_spin": [{"atom": "Cu109", "spin": 0.78}], "other_minima": [{"uncorrected_energy_over_this_in_hse06_ev": 0.29, "unpaired_electrons": 1}], "unpaired_electrons_tried_in_either_method": [1], "starts": {"HSE06": 2, "r²SCAN": 13}, "largest_force_ev_per_angstrom": 0.023, "relaxed_positions_of_atoms_that_moved_over_0.15_angstrom": {"Ge23": [4.09, 9.99, 10.33], "Ge25": [3.78, 7.26, 2.59], "Ge28": [7.32, 5.11, 2.83], "Ge31": [6.51, 8.16, 3.09], "O37": [11.46, 1.82, 2.57], "O38": [2.19, 3.25, 1.69], "O44": [9.68, 2.67, 7.14], "O48": [2.52, 8.58, 2.31], "O60": [6.64, 3.21, 11.6], "O61": [4.89, 3.92, 1.65], "O64": [5.01, 8.46, 2.1], "O67": [8.59, 5.54, 3.9], "O71": [6.14, 6.43, 3.11], "O72": [10.18, 9.26, 0.53], "O78": [9.54, 2.98, 4.3], "O80": [3.16, 0.74, 0.35], "O83": [3.75, 6.94, 4.29], "O88": [8.0, 8.68, 2.41], "O94": [1.01, 6.99, 3.95], "O97": [2.49, 9.54, 10.94], "O102": [7.92, 7.62, 5.61], "O103": [6.23, 9.25, 4.41], "O108": [3.14, 6.06, 1.57], "Cu109": [3.59, 9.82, 1.42]}}, {"charge": "+1", "unpaired_electrons": 0, "carriers": "on or beside the defect", "lowest_of_the_charges_tried_at_fermi_levels": "above 1.57 eV and below 4.10 eV", "formation_energy_in_r2scan_ev": -1.33, "correction_included_in_hse06_ev": 0.44, "bonds_of_the_added_Cu": "O at 2.12, O at 2.14, O at 2.18 Å", "unpaired_electrons_tried_in_either_method": [0, 2], "starts": {"HSE06": 2, "r²SCAN": 16}, "largest_force_ev_per_angstrom": 0.015, "relaxed_positions_of_atoms_that_moved_over_0.15_angstrom": {"Ge2": [6.81, 8.36, 10.04], "Ge17": [6.53, 1.37, 7.37], "Ge20": [3.41, 4.51, 1.05], "Ge29": [11.12, 3.12, 3.79], "Ge30": [8.99, 2.03, 5.82], "Ge34": [9.14, 1.73, 8.79], "Ge35": [9.21, 11.49, 7.09], "O37": [11.37, 1.85, 2.63], "O38": [2.32, 3.31, 1.65], "O40": [2.96, 4.66, 10.78], "O42": [0.04, 3.31, 8.95], "O43": [0.07, 9.58, 9.32], "O44": [9.71, 2.52, 7.34], "O46": [1.54, 0.75, 2.47], "O47": [3.65, 6.53, 8.75], "O50": [5.05, 1.34, 10.32], "O51": [9.5, 0.36, 5.64], "O54": [8.25, 7.61, -0.19], "O57": [7.4, 1.9, 8.81], "O60": [6.72, 3.22, 11.65], "O61": [4.99, 4.06, 1.59], "O62": [9.35, -0.07, 8.58], "O63": [2.56, 1.95, 9.29], "O66": [4.83, 1.57, 7.52], "O72": [9.99, 9.46, 0.55], "O76": [5.63, 1.12, 1.66], "O78": [9.54, 2.94, 4.48], "O80": [3.14, 0.71, 0.35], "O81": [10.8, 10.89, 7.37], "O86": [0.72, 6.65, 8.87], "O88": [7.94, 8.6, 2.46], "O90": [4.43, 11.15, 11.88], "O91": [9.98, 2.37, 10.15], "O95": [7.24, 2.09, 5.95], "O105": [0.11, 9.28, 6.49], "O106": [5.63, 5.82, 10.65], "Cu109": [9.38, 10.65, -1.13]}}, {"charge": "0", "unpaired_electrons": 1, "carriers": "on or beside the defect", "lowest_of_the_charges_tried_at_fermi_levels": "above 4.10 eV and below 4.28 eV", "formation_energy_in_r2scan_ev": 1.59, "bonds_of_the_added_Cu": "O at 1.79, O at 1.94, Ge at 2.40 Å", "atoms_with_most_spin": [{"atom": "Cu109", "spin": 0.46}, {"atom": "Ge35", "spin": 0.2, "from_the_added_atom_angstrom": 2.4, "bonds": "O at 1.77, O at 1.79, O at 1.79, Cu at 2.40 Å"}, {"atom": "O62", "spin": 0.14, "from_the_added_atom_angstrom": 1.8, "bonds": "Ge at 1.72, Cu at 1.79 Å"}], "other_minima": [{"uncorrected_energy_over_this_in_hse06_ev": 0.63, "unpaired_electrons": 1}, {"uncorrected_energy_over_this_in_hse06_ev": 0.88, "unpaired_electrons": 1, "carriers": "some spread over the cell"}], "unpaired_electrons_tried_in_either_method": [1], "starts": {"HSE06": 3, "r²SCAN": 20}, "largest_force_ev_per_angstrom": 0.026, "relaxed_positions_of_atoms_that_moved_over_0.15_angstrom": {"Ge3": [-0.44, 3.53, 10.58], "Ge4": [0.67, 9.53, 10.82], "Ge15": [7.03, 9.01, 5.75], "Ge17": [6.7, 1.42, 7.42], "Ge30": [9.13, 1.99, 5.88], "Ge31": [6.35, 7.86, 3.07], "Ge34": [9.38, 1.92, 8.94], "Ge35": [9.15, 11.25, 6.79], "O37": [11.43, 1.87, 2.62], "O38": [2.29, 3.22, 1.76], "O43": [-0.18, 9.85, 9.33], "O44": [9.85, 2.53, 7.37], "O46": [1.48, 0.63, 2.38], "O49": [0.57, 2.0, 0.0], "O50": [5.08, 1.32, 10.28], "O51": [9.57, 0.36, 5.55], "O56": [-0.03, 5.15, 11.14], "O57": [7.6, 1.83, 8.86], "O61": [4.94, 4.0, 1.73], "O62": [10.03, 0.38, 9.37], "O64": [5.1, 8.08, 1.86], "O66": [4.99, 1.66, 7.51], "O70": [8.29, 10.17, 5.64], "O76": [5.61, 1.07, 1.63], "O78": [9.62, 2.95, 4.54], "O80": [3.12, 0.74, 0.29], "O81": [10.87, 10.77, 6.74], "O85": [0.28, 7.93, 11.39], "O90": [4.38, 11.15, 11.8], "O91": [10.05, 3.06, 10.09], "O92": [5.12, 8.65, 10.45], "O95": [7.38, 2.16, 6.01], "O97": [2.4, 9.53, 10.53], "O103": [5.97, 8.93, 4.37], "O105": [0.27, 8.96, 6.62], "Cu109": [9.03, 11.09, -2.35]}}, {"charge": "−1", "unpaired_electrons": 0, "carriers": "on or beside the defect", "lowest_of_the_charges_tried_at_fermi_levels": "above 4.28 eV", "formation_energy_in_r2scan_ev": 5.11, "correction_included_in_hse06_ev": 0.1, "bonds_of_the_added_Cu": "O at 1.90, Ge at 2.23 Å", "unpaired_electrons_tried_in_either_method": [0], "starts": {"HSE06": 2, "r²SCAN": 21}, "largest_force_ev_per_angstrom": 0.018, "relaxed_positions_of_atoms_that_moved_over_0.15_angstrom": {"Ge3": [-0.4, 3.61, 10.48], "Ge4": [0.56, 9.69, 10.64], "Ge8": [6.12, 10.67, 8.35], "Ge9": [2.0, 3.32, 5.36], "Ge12": [11.09, 9.43, 7.33], "Ge15": [6.98, 9.11, 5.75], "Ge17": [6.85, 1.47, 7.46], "Ge23": [3.98, 10.08, 10.39], "Ge24": [-0.29, 6.72, 10.26], "Ge30": [9.28, 1.96, 5.88], "Ge31": [6.3, 7.83, 3.15], "Ge34": [9.39, 1.8, 9.02], "Ge35": [9.38, 11.08, 6.05], "O37": [11.45, 1.87, 2.58], "O38": [2.16, 3.31, 1.73], "O41": [0.4, 10.58, 0.45], "O42": [0.35, 3.5, 8.91], "O43": [-0.36, 10.22, 9.27], "O44": [9.96, 2.42, 7.38], "O51": [9.89, 0.41, 5.34], "O54": [7.94, 7.62, 0.06], "O55": [2.53, 1.68, 5.0], "O56": [0.04, 5.2, 11.08], "O57": [7.63, 2.23, 8.81], "O62": [9.99, -1.65, 7.58], "O64": [5.1, 8.08, 1.89], "O65": [6.87, 12.05, 7.65], "O66": [5.12, 1.63, 7.46], "O68": [8.94, 5.65, 7.37], "O70": [7.88, 10.54, 5.35], "O73": [10.12, 7.98, 7.53], "O75": [6.04, 9.37, 7.19], "O76": [5.59, 1.04, 1.62], "O77": [2.09, 9.52, 4.78], "O78": [9.71, 2.99, 4.56], "O79": [-0.03, 12.3, 4.84], "O80": [3.17, 0.95, 0.21], "O81": [10.73, 10.06, 5.65], "O82": [10.19, 6.56, 9.83], "O85": [0.21, 8.08, 11.23], "O91": [10.1, 3.14, 10.0], "O92": [4.99, 8.63, 10.46], "O93": [2.87, 8.69, 7.49], "O95": [7.52, 1.98, 5.93], "O96": [0.26, 3.34, 5.35], "O97": [2.28, 9.72, 10.32], "O98": [4.5, 10.95, 8.96], "O102": [7.95, 7.67, 5.68], "O103": [5.83, 8.83, 4.48], "O104": [7.12, 10.12, 9.69], "O105": [0.35, 9.01, 7.02], "Cu109": [9.86, 11.73, -2.33]}}]}